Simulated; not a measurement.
{"formula": "AgGeSbO5", "space_group": "C2/c", "property": "point defect", "of": {"defect": "Sb on Ge's site"}, "method": {"name": "r²SCAN supercell at one k-point, searched from several starting structures in PBEsol, relaxed in VASP, given its energies by single points in our DFT code, corrected for its size, and set against HSE06's band edges", "program": "VASP 6.6.1 for the supercells' structures, with our DFT code for their energies, our DFT code for the band edges and the permittivity, and pydefect 0.10.1 for the correction", "known_error": "This sort of defect wasn't checked systematically, but donors' levels deeper than 0.1 eV were 0.4 eV from measured ones on average, and anion vacancies' 0.6 eV; formation energies were 0.5 eV off for Schottky and Frenkel pairs, nearly all in halides, and a like calculation of neutral oxygen vacancies was 0.8 eV off. All those tests but the oxygen vacancies' had VASP's energies for the supercells, and not our DFT code's. The cells weren't relaxed again in our DFT code, which would usually change the energies only slightly."}, "notes": ["Charges from +1 to −1 were calculated, in a supercell of 80 atoms whose images lie 10.3 Å apart. There, at one mean-value k-point, away from Γ, VASP relaxed eleven defect structures with PBEsol, and then, with r²SCAN, the best at each charge that the defect held. A relaxation stops, often at its first step in the second functional, once it is predicted to gain under 4 meV more in the first or 8 meV in the second, and that gain is counted. One that runs out of steps may have up to 50 meV left. The size correction (after Kumagai and Oba) uses a static permittivity of 9.2 to 12.0 by axis.", "The remaining notes are on the crystal's structure and ground state.", "r²SCAN puts Cu's and Ag's filled d levels too high, so such a compound's gap is typically 0.8 to 1.5 eV too narrow, and can close."], "caution": "Some of these results are doubtful; see the notes after them.", "values": {"host_band_gap_eV": 2.1, "stable_charges": [1, -1], "further_charges_may_be_stable": true, "transition_levels": [{"charges": "+1/-1", "above_valence_band_eV": 2.03, "below_conduction_band_eV": 0.08}], "formation_energy_with_fermi_level_at_valence_band_top_eV": {"+1": -0.33, "-1": 3.73}, "formation_energy_with_fermi_level_in_mid_gap_eV": 0.72, "growth_for_these_energies": {"favours_the_defect": "most", "chemical_potentials_from_elements_at_0_K_eV": {"Sb": -1.98, "Ge": -2.94}, "in_equilibrium_with": ["the phases into which the crystal would decompose, in its place", "solid GeO₂ from the Materials Project", "solid SbO₂ from the Materials Project"]}, "opposite_growth": {"chemical_potentials_from_elements_at_0_K_eV": {"Sb": -2.45, "Ge": -3.25}, "in_equilibrium_with": ["the phases into which the crystal would decompose, in its place", "elemental Ag", "O₂ gas at 1000 K and 1 bar", "solid GeO₂ from the Materials Project", "solid AgSbO₃ from the Materials Project"], "adds_to_formation_energy_eV": 0.16}}, "structure": {"cell": {"a": 6.84, "b": 8.999, "c": 7.301, "beta": 115.1}, "sites": [["Ag", "4e", 0, 0.3361, 0.25], ["Ge", "4e", 0, 0.6876, 0.25], ["Sb", "4a", 0, 0, 0], ["O", "4e", 0, 0.0754, 0.25], ["O", "8f", 0.1061, 0.2003, 0.6164], ["O", "8f", 0.1964, 0.4319, 0.9195]], "relaxed_in": "r²SCAN", "starting_structure": "a calculated one from the Alexandria database"}, "ground_state": {"method": "r²SCAN", "program": "our DFT code", "energy_above_hull_meV_per_atom": 17, "magnetic_order": "none"}, "notes_on_the_results": {"notes": ["Aligned by the mean electrostatic potential, HSE06's valence-band top lies 0.96 eV below r²SCAN's, and its conduction-band bottom 0.36 eV above r²SCAN's, whose gap is 0.79 eV with the supercell's settings. These values leave out spin–orbit coupling, which narrows the ground state's gap by 0.05 eV. Unless it is said below, a deep level stays put while those edges move, so its depth changes by that edge's shift.", "The formation energies and levels are from single points in our DFT code with r²SCAN, at the same k-point, on the structures that VASP relaxed: the perfect cell's and the defect's at charges of +1, 0 and −1. The elements' energies are our DFT code's too, as the chemical potentials are. The structures, the spins and the orbitals that decide which states count are VASP's. So are r²SCAN's own gap and band edges above.", "The level (+1/−1) is where those two charges cross, but the charge 0 may be stable between them, since not every starting structure settled in the search for a distortion that traps its electron. The charge of −1 may not be stable at all, since the state at a charge of 0 may lie lower.", "At a charge of +1, it has 4 O at 1.90 Å, where Ge had 4 O at 1.76 Å. At a charge of −1, it has 4 O at 1.99 to 2.07 Å, where Ge had 4 O at 1.76 Å, and lies 0.6 Å off the site, and one O atom has moved 0.8 Å away from the defect's site.", "These energies put the crystal 17 meV per atom above its competing phases of other formulas, which is within the functional's error, so it is taken as level with them, which narrows the chemical potentials' range or fixes them.", "Not every starting structure settled in the search for a distortion that traps an electron at a charge of +1, so a lower state at a charge of 0 may have been missed.", "These further numbers aren't settled. By r²SCAN's own states, at +1, 0 and −1, (+1/0) lies 0.23 eV inside the conduction band. A carrier in a wide orbital is counted from its band edge there, and moves with it from r²SCAN to HSE06. The energy of so spread an electron depends on the cell. At its one k-point, the perfect crystal's lowest empty level lies 0.67 eV above the conduction-band bottom.", "O₂ is taken as no richer than at 1000 K and 1 bar, and all else is at 0 K. With the Fermi level less than 0.33 eV above the valence-band top its energy is below zero, so it would form until it had pushed the Fermi level back.", "The level (+1/−1) lies inside r²SCAN's own conduction band, and would leave the gap if it moved with that edge to HSE06's. The level (+1/−1) lies so near the conduction-band bottom that the charge −1 may not be stable. Only the nearest neighbours are listed, so longer bonds may be left out."]}, "run_times": {"this_property": ["Our DFT code, r²SCAN single point (16 atoms, 48 k-points): 9 s on 4 vCPUs (Intel Xeon).", "Our DFT code, HSE06 single point with band energies (16 atoms, 84 k-points, bands at 2 k-points): 87 s on 16 vCPUs (AMD EPYC).", "Our DFT code, r²SCAN single point with band energies (16 atoms, 100 k-points, bands at 4 k-points): 13 s on 4 vCPUs (Intel Xeon).", "Our DFT code, r²SCAN DFPT Γ-point phonons, permittivity and Born charges with their ground state (16 atoms, 120 k-points, further k-points of its own for the field's response): 1.9 min on 16 vCPUs (AMD EPYC).", "pydefect, finite-size charge corrections, 9 runs: 2 to 4 s each on 4 vCPUs (AMD EPYC), summing to 22 s.", "Our DFT code, r²SCAN single point, 4 runs (80 atoms, 1 k-point): from 19 s to 1.7 min (spin-polarised) on 4 vCPUs (Intel Xeon), summing to 3.5 min.", "Its runs, timed or not, include those on the perfect crystal, and any on an element, but not those behind its hull of competing phases."]}}